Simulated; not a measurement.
{"formula": "Sn2Ta2O7", "space_group": "Fd-3m", "property": "Seebeck coefficient against doping and temperature", "of": {"carriers": "electrons"}, "method": {"name": "Boltzmann equation at a constant relaxation time, on HSE06's bands with spin–orbit coupling, as our own script fitted them to its levels and r²SCAN's", "program": "The DFT code and BoltzTraP2 26.3.1", "known_error": "In our only tests with gaps over 1 eV in r²SCAN, on three oxides and TiCoSb, whose gaps reach 2.2 eV, it fell short of all 14 measured coefficients, typically by a third."}, "notes": ["BoltzTraP2 interpolated the bands from 41 k-points that symmetry leaves distinct, and misses further points near the edges by about 1 meV.", "Each mass is that of one parabolic band with as many electrons and the same conductivity or Seebeck coefficient.", "While one sign of carrier conducts, the coefficient depends on how the relaxation time changes with energy, and not on its length. The second set of values has scattering in proportion to the density of states, which in doped crystals missed measurements by more, nearly always falling short, and sometimes had the wrong sign.", "Doping only moves the Fermi level in the static crystal's bands, which is crude at 10²¹ per cm³. Phonon drag and polarons are left out, and whether the crystal can be so doped or so heated isn't calculated.", "The remaining notes are on the crystal's structure and ground state.", "The gap in r²SCAN is typically 20 to 30% too narrow, by our tests."], "caution": "Some of these results are doubtful; see the notes after them.", "values": {"net_doping_per_cm3": [1e+18, 1e+19, 1e+20, 1e+21], "seebeck_coefficient_microvolt_per_K": {"300 K": [-659, -461, -271, -108], "600 K": [-756, -557, -360, -172], "900 K": [-802, -604, -406, -212]}, "seebeck_coefficient_with_scattering_by_density_of_states_microvolt_per_K": {"300 K": [-546, -349, -166, -44], "600 K": [-676, -478, -283, -112], "900 K": [-743, -545, -348, -162]}, "conductivity_over_relaxation_time_1e18_per_ohm_m_s": {"300 K": [0.017, 0.17, 1.6, 12], "600 K": [0.011, 0.11, 1.0, 8.9], "900 K": [0.0077, 0.077, 0.76, 6.9]}, "fermi_level_above_the_conduction_band_bottom_eV": {"300 K": [-0.12, -0.07, 0.0, 0.08], "600 K": [-0.33, -0.21, -0.09, 0.04], "900 K": [-0.56, -0.38, -0.2, -0.01]}, "conductivity_mass_in_electron_masses": {"300 K": [1.7, 1.7, 1.7, 2.3], "600 K": [2.7, 2.7, 2.7, 3.2], "900 K": [3.6, 3.6, 3.7, 4.1]}, "seebeck_mass_in_electron_masses": {"300 K": [3.6, 3.6, 3.8, 3.9], "600 K": [3.8, 3.8, 3.8, 3.7], "900 K": [3.6, 3.6, 3.6, 3.5]}, "highest_power_factor_over_relaxation_time_1e10_W_per_m_K2_s": {"300 K": 17, "600 K": 26, "900 K": 31}, "doping_at_that_power_factor_per_cm3": {"300 K": 4e+20, "600 K": 9e+20, "900 K": 1e+21}, "seebeck_coefficient_at_that_power_factor_microvolt_per_K": {"300 K": -161, "600 K": -181, "900 K": -212}, "gap_of_these_bands_eV": 2.27}, "structure": {"origin_choice": 2, "cell": {"a": 10.629}, "sites": [["Sn", "16c", 0, 0, 0], ["Ta", "16d", 0.5, 0.5, 0.5], ["O", "8a", 0.125, 0.125, 0.125], ["O", "48f", 0.4377, 0.125, 0.125]], "relaxed_in": "r²SCAN", "starting_structure": "a calculated one from the Materials Project"}, "ground_state": {"method": "r²SCAN", "program": "dft", "energy_above_hull_meV_per_atom": 137, "magnetic_order": "none"}, "notes_on_the_results": {"notes": ["The bands are r²SCAN's, corrected by a fit to HSE06's own levels at 33 k-points. Near the edges the fit misses a point that is left out of it by about 4 meV, on average.", "The bands have a gap of 2.27 eV, against a gap of 1.60 eV in r²SCAN with spin–orbit coupling.", "Within 0.3 eV of their bottom, the conduction bands have minima at Γ (one valley, shared by 2 bands), at L (4 valleys, 0.03 eV higher), at X (3 valleys, shared by 2 bands, 0.13 eV higher), at Γ (one valley, 0.22 eV higher) and further off at other points. Valleys with a barrier of under 15 meV between them count as one.", "The highest power factor is sought among the dopings of 10¹⁷ to 10²¹ per cm³ that give the coefficient the carriers' own sign, and leave the Fermi level within 0.5 eV of the gap. At 900 K it is still rising at one of those limits."]}, "run_times": {"this_property": ["r²SCAN+SOC single point with band energies, 5 runs (22 atoms, 3×3×3 k-mesh): from 8 s (bands at 13 k-points) to 55 s (bands at 56 k-points) on 16 vCPUs, summing to 97 s.", "Gaussian-process model of a hybrid's correction to the bands, 3 runs: 1 to 2 s each on 4 vCPUs (AMD EPYC), summing to 5 s.", "HSE06+SOC single point with band energies, 4 runs (22 atoms, 16 k-points, light settings): from 81 s (bands at 6 k-points) to 2.1 min (bands at 9 k-points) on 32 vCPUs (Intel Xeon), summing to 7.0 min.", "BoltzTraP2, band interpolation and Boltzmann transport (22 atoms, 12 bands, 41 irreducible k-points): 6 s on 4 vCPUs (AMD EPYC).", "BoltzTraP2, band interpolation and search for valleys (22 atoms, 12 bands, 41 irreducible k-points): 4 s on 4 vCPUs (AMD EPYC).", "Together these used 4.2 vCPU-hours."]}}